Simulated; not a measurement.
{"formula": "Ca3YAl8", "space_group": "R3m", "property": "Bader charges", "method": {"name": "r²SCAN, with Bader's analysis of the density", "program": "our DFT code", "known_error": "In our tests on over 100 crystals, our DFT code's and VASP's mean charges of an element differed by 0.01 e in the median, and by about 0.3 e at most, in perchlorates, where our DFT code's match a calculation with all the electrons."}, "notes": ["Sites are numbered by element in the order of the structure's list, and are given only where an element's atoms differ by 0.05 e or more.", "A Bader charge is not an oxidation state: in a salt it's usually smaller, and in an alloy it also counts how the atoms share the space.", "Our own script averages the atoms' charges, and gives any maximum of the density on a bond between two like atoms of a non-metal or metalloid to those atoms.", "Electrons between the atoms, as in an electride, count as an atom's unless the density has a maximum there."], "structure": {"cell": {"a": 5.619, "c": 27.489}, "sites": [["Ca", "3a", 0, 0, 0], ["Ca", "3a", 0, 0, 0.1245], ["Ca", "3a", 0, 0, 0.499], ["Y", "3a", 0, 0, 0.6245], ["Al", "3a", 0, 0, 0.312], ["Al", "3a", 0, 0, 0.8119], ["Al", "9b", 0.1662, 0.8338, 0.8964], ["Al", "9b", 0.1675, 0.8325, 0.3944]], "relaxed_in": "r²SCAN", "starting_structure": "a calculated one from the Alexandria database"}, "values": {"mean_charges_e": {"Ca": 1.26, "Y": 1.43, "Al": -0.65}, "charges_of_unlike_sites_e": {"Al1": -0.61, "Al2": -0.69, "Al3": -0.64, "Al4": -0.66}, "mean_basin_volumes_Å3": {"Ca": 14.4, "Y": 17.9, "Al": 23.7}}, "ground_state": {"method": "r²SCAN", "program": "our DFT code", "energy_above_hull_meV_per_atom": 8, "magnetic_order": "none"}, "run_times": {"this_property": ["Our DFT code, r²SCAN single point with Bader charges (12 atoms, 392 k-points): 26 s on 4 vCPUs (AMD EPYC)."]}}